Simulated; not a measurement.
{"formula": "SnF4", "space_group": "I4_1/a", "property": "lattice thermal conductivity", "of": {"temperature_K": 600}, "method": {"name": "the phonons' Boltzmann equation with three-phonon, four-phonon and isotope scattering, and wave-like tunnelling between branches, on forces from r²SCAN", "program": "The DFT code, phono3py 4.13 and FourPhonon 1.3, with our own scripts for the force constants", "known_error": "In our test of r²SCAN near 300 K on 7 crystals with such strongly damped phonons, it was typically a factor of 1.4 from the measured value, and mostly too low."}, "notes": ["The conductivity is a mean over directions, for the perfect lattice as it is at 0 K, whether or not that survives to this temperature.", "The force constants were fitted to the forces in 128 randomly displaced supercells, with Born charges found by perturbation theory with r²SCAN.", "The strongest bonds set the cubic forces' share, which says little of a loosely held atom.", "The carriers' medians are weighted by the heat that each mode carries, and that of the free path needn't be the product of the other two. These medians follow whichever modes still carry the heat, so more scattering can raise them.", "Branches are counted from the lowest at each wavevector.", "The phonons' mesh has 810 wavevectors, and a listed mode's share of the heat is that of all its equivalent wavevectors together. The modes nearest Γ also stand for the longer waves that the mesh misses, so their shares, and those of the lowest frequencies, depend on the mesh.", "Tunnelling between branches is in the conductivity, and is left out of the shares of the heat and of the medians.", "Wavevectors q are in the reciprocal axes of the conventional cell.", "The values leave out spin–orbit coupling.", "The remaining notes are on the crystal's structure and ground state.", "The gap of a halide in r²SCAN is typically 25 to 35% too narrow, by our tests."], "caution": "Some of these results are doubtful; see the notes after them.", "values": {"conductivity_W_per_m_K": 2.2, "conductivity_by_axis_W_per_m_K": {"a": 1.9, "b": 1.9, "c": 2.9}, "isotopically_pure_conductivity_W_per_m_K": 2.2, "conductivity_in_100_nm_grains_W_per_m_K": 2.0, "conductivity_by_axis_within_one_100_nm_grain_W_per_m_K": {"a": 1.7, "b": 1.7, "c": 2.6}, "frequency_below_which_heat_is_carried_in_100_nm_grains_cm-1": {"50%": 56, "90%": 213}, "percent_of_heat_by_the_lowest_three_branches_in_100_nm_grains": 76, "lattice_thermal_diffusivity_mm2_per_s": 0.67, "isochoric_heat_capacity_MJ_per_m3_K": 3.33, "heat_carriers": {"median_free_path_nm": 9.4, "median_speed_km_per_s": 2.3, "median_lifetime_ps": 3.7, "percent_of_heat_capacity_that_carries_half_the_heat": 1.0}, "frequency_below_which_heat_is_carried_cm-1": {"50%": 50, "90%": 194}, "percent_of_heat_by_frequency_cm-1": {"0 to 50": 49, "50 to 100": 26, "100 to 150": 9, "150 to 200": 6, "200 to 250": 2, "250 to 300": 3, "over 300": 5}, "percent_of_heat_by_branch": {"1": 30, "2": 23, "3": 27, "4": 4, "5": 3, "6": 1, "7 to 30": 11}, "modes_that_carry_the_most_heat": [{"branch": 3, "at": "q = (1/9, 0, 0)", "equivalent_wavevectors": 4, "frequency_cm-1": 32, "speed_km_per_s": 4.1, "lifetime_ps": 16, "percent_of_heat": 5.4}, {"branch": 2, "at": "q = (1/9, 0, 1/5)", "equivalent_wavevectors": 8, "frequency_cm-1": 28, "speed_km_per_s": 2.6, "lifetime_ps": 19, "percent_of_heat": 4.2}, {"branch": 3, "at": "q = (1/9, 0, 1/5)", "equivalent_wavevectors": 8, "frequency_cm-1": 49, "speed_km_per_s": 5.0, "lifetime_ps": 3.7, "percent_of_heat": 3.0}, {"branch": 1, "at": "q = (1/9, 1/9, 1/5)", "equivalent_wavevectors": 8, "frequency_cm-1": 29, "speed_km_per_s": 2.3, "lifetime_ps": 17, "percent_of_heat": 2.6}, {"branch": 1, "at": "q = (1/9, 0, 0)", "equivalent_wavevectors": 4, "frequency_cm-1": 10, "speed_km_per_s": 1.7, "lifetime_ps": 45, "percent_of_heat": 2.5}, {"branch": 1, "at": "q = (1/9, 0, 1/5)", "equivalent_wavevectors": 8, "frequency_cm-1": 20, "speed_km_per_s": 2.2, "lifetime_ps": 14, "percent_of_heat": 2.2}, {"branch": 2, "at": "q = (1/9, 1/9, 0)", "equivalent_wavevectors": 4, "frequency_cm-1": 28, "speed_km_per_s": 2.8, "lifetime_ps": 17, "percent_of_heat": 2.2}, {"branch": 3, "at": "q = (1/9, 1/9, 0)", "equivalent_wavevectors": 4, "frequency_cm-1": 39, "speed_km_per_s": 3.5, "lifetime_ps": 9.9, "percent_of_heat": 2.0}], "heat_capacity_weighted_anharmonic_linewidth_percent_of_frequency": 7.1, "cubic_forces_at_classical_thermal_displacements_percent_of_harmonic": 21, "four_phonon_percent_of_heat_carrying_phonons_scattering": 13, "tunnelling_percent_of_conductivity": 25}, "structure": {"origin_choice": 2, "cell": {"a": 4.906, "c": 9.774}, "sites": [["Sn", "4a", 0, 0.25, 0.125], ["F", "16f", 0.1718, 0.0465, 0.3019]], "relaxed_in": "r²SCAN", "starting_structure": "a calculated one from the Alexandria database"}, "ground_state": {"method": "r²SCAN", "program": "dft", "energy_above_hull_meV_per_atom": 21, "magnetic_order": "none"}, "notes_on_the_results": {"notes": ["The conductivity would be 11% higher without four-phonon scattering, and unchanged in the relaxation-time approximation.", "Our own correction for the longest sound waves, which phono3py's mesh samples poorly, gives 10% of the conductivity.", "The grains' walls are taken to scatter every phonon. The conductivity in grains includes 0.55 W/(m K) of tunnelling, which was calculated again with the walls' scattering added to the modes' widths. The values by axis within one grain include tunnelling.", "Tunnelling isn't calculated again for the mean values without four-phonon scattering and with one isotope of each element, but is held at 0.55 W/(m K).", "By the fitted force constants, the lowest optical mode at Γ is 171 cm⁻¹, with 100% of its kinetic energy on F; and the lowest mode of the waves that double the cell, at q = (1/2, 0, 1/2), is 49 cm⁻¹, moving the atoms mostly perpendicular to c, with 67% of its kinetic energy on Sn and 33% on F. A mode can be low because its atoms are heavy, so these shares needn't show which atom is held most loosely.", "At 600 K its phonons are strongly damped. Heat then also shifts their frequencies, which is left out, and can change the value by a third or more.", "A separate calculation of its harmonic spectrum, by frozen waves, found no imaginary mode at its own wavevectors.", "The remaining notes are on the crystal's structure and ground state.", "The crystal's relaxation began in space group C2/c with 10 atoms in the primitive cell, and ended within 0.03 Å of the higher symmetry of space group I4_1/a.", "The crystal lies 21 meV per atom above another structure of this formula, a measured one (COD 1528582) in space group I4/mmm."]}, "run_times": {"this_property": ["Drawing of randomly displaced supercells: 2 s on 4 vCPUs (AMD EPYC).", "r²SCAN single point, 130 runs: from 9 s (30 atoms, 2×2×2 k-mesh) to 31 s (50 atoms, 2×2×2 k-mesh) on 4 vCPUs (Intel Xeon), summing to 41 min.", "r²SCAN single point, 2 runs (50 atoms, 12 k-points): 6 to 8 s each on 16 vCPUs (Intel Xeon).", "r²SCAN DFPT permittivity and Born charges with their ground state (10 atoms, 75 k-points, 144-point k-mesh for the field's response in a reduced basis, 288-point k-mesh for the sum of the electric susceptibility): 91 s on 16 vCPUs (Intel Xeon).", "phono3py and FourPhonon, phonon Boltzmann transport with three-phonon scattering and randomly sampled four-phonon processes, after a fit of force constants to given forces (10 atoms, 810 three-phonon q-points): 2.6 min on 16 vCPUs (AMD EPYC).", "Together these used 3.9 vCPU-hours."]}}